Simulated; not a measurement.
{"formula": "Na3PaPu3Se8", "space_group": "R-3m", "property": "electric field gradients and quadrupole couplings", "method": {"name": "r²SCAN+rVV10", "program": "dft", "known_error": "In our tests on 74 crystals, none a known magnet or with a U, 83 quadrupole couplings lay typically 10% from the measured ones, but small ones can be far off, and in four salts with nearly degenerate d orbitals Fe's Mössbauer splittings were mostly 1.6 to 3 times too large."}, "notes": ["The gradients are for atoms at rest. Vzz is the tensor's principal value of largest size. A coupling is the size of eQVzz/h, for the isotope's tabulated quadrupole moment Q (Stone, IAEA, INDC(NDS)-0833, 2021). A site's number counts its element's sites in the structure's order.", "Spin–orbit coupling is left out, which can move the gradients at and beside Pa and Pu. In our tests it moved some heavy elements' by next to nothing, and Bi's in Bi₂Se₃ by over half.", "The gradients are those of the magnetic state, whose order, uneven filling of the orbitals or slight distortion can give a site a gradient or an asymmetry that the structure's symmetry forbids. Where it makes a site's atoms differ, the largest is given. An NQR line leaves out the hyperfine field of that order, which would split it.", "The remaining notes are on the crystal's structure and ground state.", "Few compounds of Pa have been made, so a missing competing phase is likelier than usual.", "A partly filled 5f shell has several states in r²SCAN, and a calculation can end in one that is up to 0.1 eV per atom above the lowest, with another gap and another ranking of the magnetic orders.", "The ground state's moments on protactinium and plutonium are the spins alone, without the orbital moments that spin–orbit coupling brings. The real moments on protactinium and plutonium, and their order, may be quite different, or they may vanish.", "r²SCAN puts the filled 5f levels of protactinium and plutonium too high and the empty ones too low, so the real gap may be much wider than r²SCAN's.", "r²SCAN+rVV10 can choose the wrong magnetic order, or give one to a crystal that really has none."], "caution": "The crystal's structure or ground state is in some doubt; see the notes after the results.", "values": {"sites": {"Na": {"Vzz_1e21_V_per_m2": -0.074, "asymmetry": 0.46, "Vzz_axis": "at 45° to its shortest bond (to Se)", "isotope": "23Na", "quadrupole_coupling_size_MHz": 0.187, "highest_NQR_line_MHz": 0.097}, "Pa": {"Vzz_1e21_V_per_m2": null}, "Pu": {"Vzz_1e21_V_per_m2": null}, "Se1": {"Vzz_1e21_V_per_m2": 0.0}, "Se2": {"Vzz_1e21_V_per_m2": -3.22, "asymmetry": 0.16}}}, "structure": {"cell": {"a": 8.452, "c": 20.395}, "sites": [["Na", "9d", 0.5, 0, 0.5], ["Pa", "3a", 0, 0, 0], ["Pu", "9e", 0.5, 0, 0], ["Se", "6c", 0, 0, 0.2548], ["Se", "18h", 0.1626, 0.8374, 0.0775]], "relaxed_in": "r²SCAN+rVV10", "starting_structure": "a calculated one from the Alexandria database"}, "ground_state": {"method": "r²SCAN+rVV10", "program": "dft", "energy_above_hull_meV_per_atom": 18, "magnetic_order": "ferromagnetic", "kind_of_order_is_decided_in_this_method": false}, "notes_on_the_results": {"notes": ["In 10²¹ V/m², Vzz comes out as +10.9 (asymmetry 0.00) at Pa and +13.7 (asymmetry 0.54) at Pu. That isn't given as a value, since the f shell may be partly filled, and this calculation can't be relied on for which of its orbitals are filled.", "At Se1, Vzz is under 0.005 in size, and is counted as zero.", "The remaining notes are on the crystal's structure and ground state.", "The magnetic order is undecided, since the lowest states are too close to rank with confidence."]}, "run_times": {"this_property": ["r²SCAN+rVV10 single point with electric field gradients (15 atoms, 98 k-points, spin-polarised): 83 s on 16 vCPUs (Intel Xeon)."]}}